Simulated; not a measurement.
{"formula": "Sr2SeCl2", "space_group": "R-3m", "property": "refractive index and optical absorption", "method": {"name": "r²SCAN+rVV10 by independent particles, moved to HSE06's gap, without excitons, local fields, phonons or spin–orbit coupling", "program": "dft", "known_error": "In our tests on 54 crystals with direct gaps over 1.2 eV, it missed the refractive index measured below the gap by 3% on average, while Abbe numbers were about a quarter too high, and absorption near the edge was often only half the measured."}, "notes": ["Local fields would lower the index and the absorption most for light polarised perpendicular to its layers. In our tests on four layered semiconductors, that index less the one within the layers was 0.2 to 0.6 too high, so a large birefringence may be half the real one, and a small one many times too small or of the wrong sign.", "Coordinates of k are in the reciprocal axes of the conventional cell.", "The remaining notes are on the crystal's structure and ground state.", "The gap in r²SCAN+rVV10 is typically 20 to 30% too narrow, by our tests."], "caution": "Some of these results are doubtful; see the notes after them.", "structure": {"cell": {"a": 4.411, "c": 27.538}, "sites": [["Sr", "6c", 0, 0, 0.3991], ["Se", "3a", 0, 0, 0], ["Cl", "6c", 0, 0, 0.2175]], "relaxed_in": "r²SCAN+rVV10", "starting_structure": "a calculated one from the Alexandria database"}, "values": {"refractive_index_at_long_wavelengths": 1.86, "electronic_permittivity": 3.45, "refractive_index_at_589_nm": 1.91, "refractive_index_at_589_nm_by_polarisation": {"across c": 1.92, "along c": 1.87}, "birefringence_at_long_wavelengths": 0.043, "birefringence_at_589_nm": 0.051, "abbe_number": 24, "onset_of_direct_absorption_at_1_per_μm_eV": 4.74, "onset_above_band_gap_eV": 0.3, "onset_of_direct_absorption_at_10_per_μm_eV": 4.81, "direct_absorption_at_589_nm_per_μm": 0, "efficiency_of_an_ideal_solar_cell_0.5_μm_thick_by_direct_absorption_percent": 0.0}, "ground_state": {"method": "r²SCAN+rVV10", "program": "dft", "energy_above_hull_meV_per_atom": 67, "magnetic_order": "none"}, "notes_on_the_results": {"notes": ["Every transition is moved up by 0.49 eV, which makes the least direct gap 4.74 eV, as in HSE06. The band gap in HSE06 is 4.44 eV, and without phonons nothing is absorbed between the two.", "The transition across r²SCAN+rVV10's least direct gap, at the zone-boundary point k = (0, 0.5, 1), is allowed: its Kane energy 2|p|²/m is 2.13 eV, as a mean over polarisations (3.2 across c and 0.00 along c).", "Some polarisation reaches 1 per μm at 4.74 eV, and at 4.95 eV all of them do, a spread of 0.21 eV. By axis, it is first reached at 4.74 eV across c and 4.95 eV along c.", "Up to 12 eV, the mean ε₂, smoothed by 0.1 eV, has peaks of 3.4 at 5.4 eV and 6.1 at 8.5 eV.", "Spin–orbit coupling, which is left out, narrows the least direct gap by 0.13 eV, and may move the onsets by as much.", "The onsets share the error of HSE06's gap. In our tests on crystals other than halides to which it gave 4 to 6 eV, HSE06 missed 14 measured band gaps by 0.4 eV on average, nearly always too narrow, and 28 edges of absorption by as much, either way.", "The remaining notes are on the crystal's structure and ground state.", "Another structure of this formula, one from Alexandria in space group P-3m1, lies 32 meV per atom below the crystal."]}, "run_times": {"this_property": ["HSE06 single point with band energies (5 atoms, 49 k-points, bands at 3 k-points): 9 s on 16 vCPUs (Intel Xeon).", "r²SCAN+rVV10 single point with independent-particle optics (5 atoms, 100 k-points, 63 bands, k·p interpolation between the k-points): 25 s on 4 vCPUs (Intel Xeon).", "r²SCAN+rVV10 single point with independent-particle optics (5 atoms, 100 k-points, 1 k-point for the optics, 24 empty bands): 13 s on 4 vCPUs (Intel Xeon).", "Together these used 4.9 vCPU-minutes."]}}